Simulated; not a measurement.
{"formula": "K2Cd3Te4", "space_group": "Pnma", "property": "band gap", "method": {"name": "HSE06, without phonons or spin–orbit coupling, but for the values that name the coupling", "program": "dft", "known_error": "In our tests on 150 semiconductors to which it gave 1 to 4 eV, HSE06 missed the measured gap by 0.3 eV on average, and was up to about 1 eV too narrow in ionic ones."}, "notes": ["The change that spin–orbit coupling makes to the gap is from HSE06 made self-consistent with it.", "HSE06's band edges weren't searched for again with the coupling, so its gap with that may really be narrower.", "In our tests on 16 gaps under 4 eV, HSE06 with the coupling was 0.2 eV narrower than measured on average, and it can be 1 eV narrower in an ionic crystal."], "caution": "The crystal's structure or ground state is in some doubt; see the notes after the results.", "structure": {"cell": {"a": 15.122, "b": 11.254, "c": 7.33}, "sites": [["K", "4a", 0, 0, 0], ["K", "4c", 0.0335, 0.25, 0.4758], ["Cd", "4c", 0.2985, 0.25, 0.7272], ["Cd", "8d", 0.2436, 0.0969, 0.1567], ["Te", "4c", 0.1346, 0.25, 0.9178], ["Te", "4c", 0.3571, 0.25, 0.3666], ["Te", "8d", 0.1315, 0.5306, 0.3872]], "relaxed_in": "r²SCAN+rVV10", "starting_structure": "a calculated one from the Materials Project"}, "values": {"band_gap_eV": 2.36, "gap_type": "direct", "valence_top_at": "Γ", "conduction_bottom_at": "Γ", "least_direct_gap_eV": 2.36, "band_gap_with_spin_orbit_eV": 2.11, "least_direct_gap_with_spin_orbit_eV": 2.11}, "measured": ["Measured on K2Cd3Te4 (phase not stated): band gap 2.26 eV."], "ground_state": {"method": "r²SCAN+rVV10", "program": "dft", "energy_above_hull_meV_per_atom": 0, "band_gap_eV": 2.03, "band_gap_with_spin_orbit_eV": 1.8, "magnetic_order": "none"}, "notes_on_the_results": {"notes": ["The remaining notes are on the crystal's structure and ground state.", "The ground state's band edges weren't searched for again with spin–orbit coupling, so its gap with that may be too wide."]}, "run_times": {"this_property": ["HSE06 single point with band energies (36 atoms, 4 k-points, bands at 6 k-points): 89 s on 32 vCPUs (AMD EPYC).", "HSE06 single point (36 atoms, 4 k-points): 36 s on 32 vCPUs (AMD EPYC).", "HSE06+SOC single point (36 atoms, 4 k-points): 3.2 min on 32 vCPUs (AMD EPYC).", "Together these used 2.8 vCPU-hours."]}}